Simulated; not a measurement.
{"formula": "Sc5Pd6Ag", "space_group": "Immm", "property": "optical response and colour of a metal", "method": {"name": "r²SCAN", "program": "dft", "known_error": "In our tests on 21 metals, its reflectance near 633 nm missed the measured one by 4 percentage points in the median, but by 19 to 28 in copper, TiN and AuAl₂, and in an earlier test by 38 in VN."}, "notes": ["The spectrum is that of independent particles, without local fields or spin–orbit coupling. The free electrons' damping isn't calculated, but taken as 0.1 eV. The transitions between bands are smeared by 0.1 eV, and their lifetimes, which would smooth peaks and dips, are left out.", "A reflectance is a flat surface's at normal incidence, and the colour is that of its mirror reflection in daylight. They and ε are means over polarisations. The film is free-standing and has that mean ε, and the sunlight is AM1.5G. The sphere is far smaller than the wavelength, and a value for a range is a mean over photon energy. The dip is the lowest clear local minimum from 390 to 750 nm, and its place is only rough.", "The lowest plasmon is taken as the first energy at which ε₁ rises through zero with an ε₂ under 2, or under 5 if that zero is sharp. The strongest peak of energy loss can lie far higher. Over 8 eV ε₁ often grazes zero, so the plasmon can be many eV wide, and another zero could have counted. Its energy hasn't been tested against measurement."], "values": {"unscreened_plasma_energy_of_free_electrons_eV": 4.72, "least_unscreened_plasma_energy_over_polarisations_eV": 4.51, "polarisation_of_plasmon_and_onset": "none, as they are those of the mean ε", "lowest_plasmon_eV": 10.2, "interband_onset_eV": null, "reflectance_percent": {"450 nm": 31, "550 nm": 37, "633 nm": 52, "650 nm": 57}, "permittivity_at_633_nm": {"ε1": -3.8, "ε2": 5.9}, "dip_in_reflectance": {"wavelength_nm": 440, "reflectance_percent": 30}, "interband_ε2": {"0.5 eV": 98, "0.75 eV": 49, "1 eV": 25, "1.25 eV": 13, "1.5 eV": 8.7, "2 eV": 5.7, "3 eV": 7.0, "5 eV": 14}, "plasmonic_quality_−ε1/ε2_at_633_nm": 0.64, "colour_CIELAB": {"L*": 68, "a*": 7, "b*": 9, "C*": 11}, "sunlight_absorbed_by_an_opaque_piece_percent": 38, "daylight_through_a_10_nm_film_percent": 51, "width_of_hyperbolic_range_eV": 0.0, "absorption_of_a_small_sphere_in_water_um2_per_um3": {"400 to 700 nm": 27, "700 to 1350 nm": 5.8}, "mean_interband_ε2_from_800_to_2500_nm": 33}, "structure": {"cell": {"a": 4.612, "b": 6.62, "c": 13.722}, "sites": [["Sc", "2a", 0, 0, 0], ["Sc", "4i", 0, 0, 0.3481], ["Sc", "4j", 0.5, 0, 0.1719], ["Pd", "4h", 0, 0.275, 0.5], ["Pd", "8l", 0, 0.2379, 0.1727], ["Ag", "2d", 0.5, 0, 0.5]], "relaxed_in": "r²SCAN", "starting_structure": "a calculated one from the Alexandria database"}, "ground_state": {"method": "r²SCAN", "program": "dft", "energy_above_hull_meV_per_atom": 11, "magnetic_order": "none"}, "notes_on_the_results": {"notes": ["The free electrons' plasma energy is 4.72 eV (4.8 along a, 4.8 along b and 4.5 along c). The mean ε₁ first rises through zero at 2.26 eV, but with an ε₂ of 7.1 that is too damped to count as a plasmon. The lowest zero that is sharp, or has little loss, is the plasmon at 10.20 eV.", "Up to 8 eV, the mean ε₂ of the transitions between bands has a local peak of 15 at 4.8 eV. It is already over 1 at 0.3 eV, the lowest energy that is looked at, so no onset is given. A clear window, in which it stays under 1 just above the plasmon, is looked for only where the plasmon lies under 5 eV.", "Between 0.5 and 5 eV, a small sphere of it in water absorbs with its most prominent peak at 1.98 eV, where its cross-section for each volume is 36 μm² per μm³ and ε is −3.0 + 4.9i for the polarisation that absorbs most. The sphere's plasmon needs ε₁ near −3.5 and a small ε₂.", "From 2.18 eV to 2.32 eV, ε₁ is negative for one polarisation and positive for another, and that is the widest of several such stretches. But to count as hyperbolic it has to be larger in size than ε₂ in both, and no such range is 0.05 eV wide. Within that stretch it comes nearest at 2.24 eV, where ε is 0.57 + 6.3i along a, −0.39 + 7.4i along b and −0.60 + 7.4i along c."]}, "run_times": {"this_property": ["r²SCAN single point with independent-particle optics (12 atoms, 320 k-points, 160-point k-mesh for the optics, 211 bands, k·p interpolation between the k-points): 4.7 min on 4 vCPUs (Intel Xeon)."]}}